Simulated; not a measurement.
{"formula": "Cu2ZrTe3", "space_group": "P2_1/m", "property": "orbital make-up of the electronic states", "method": {"name": "r²SCAN+rVV10, with Löwdin's projections of the states", "program": "our DFT code", "known_error": "In our tests on 61 crystals, our DFT code and VASP agreed within 0.05 eV on a centre and 1 point on a share nine times in ten, but another choice of orbitals often changes a share by 10 to 60% of itself, and typically moves a centre by 0.1 eV, or by 0.3 for an early metal's d and 0.7 for a metal's p."}, "notes": ["Our DFT code projects the states on free atoms' orbitals, made orthogonal by Löwdin's method, and our own script averages over energy, so counts and shares are approximate.", "A shell's centre is the mean energy of the middle 80% of its filled states, over all its element's atoms, and its marks are the means around their 10% and 90% points. Its count includes its share of the bonds, so a formally empty shell has one too.", "Energies are from the Fermi level, and states are counted down to −12 eV, or −17 for Zr 4d, Te 5s and Te 5p. A shell may have gaps between its marks, so its centre is a mean and needn't be a level. Weight in a distant band can pull a mark far out, and the centre too.", "Densities of states are of both spins, and are converged to about 5%, except beside narrow peaks and in dips. Those at the Fermi level are averaged over about 0.1 eV, so beside a steep edge they take in its tail.", "The rest of the states lies in shells that aren't named, such as most elements' outer s, or in no orbital, as between the atoms. Most metals' empty p shells aren't projected on, so their neighbours' counts and shares take in part of that weight.", "These states are calculated without spin–orbit coupling, which would split Te 5p.", "The remaining notes are on the crystal's structure and ground state.", "r²SCAN+rVV10 puts Cu's and Ag's filled d levels too high, so such a compound's gap is typically 0.6 to 1.1 eV too narrow, and can close."], "structure": {"cell": {"a": 7.605, "b": 3.981, "c": 10.624, "beta": 104.85}, "sites": [["Cu", "2e", 0.042, 0.25, 0.4301], ["Cu", "2e", 0.5816, 0.25, 0.0864], ["Zr", "2e", 0.2344, 0.25, 0.7052], ["Te", "2e", 0.5922, 0.25, 0.8396], ["Te", "2e", 0.7264, 0.25, 0.4976], ["Te", "2e", 0.9388, 0.25, 0.1724]], "relaxed_in": "r²SCAN+rVV10", "starting_structure": "a calculated one from the Alexandria database"}, "values": {"filled_shells": {"Cu 3d": {"electrons_per_atom": 9.7, "centre_eV": -3.39, "lower_mark_eV": -4.6, "upper_mark_eV": -2.0}, "Zr 4d": {"electrons_per_atom": 3.0, "centre_eV": -3.16, "lower_mark_eV": null, "upper_mark_eV": -1.3}, "Te 5s": {"electrons_per_atom": 1.8, "centre_eV": -11.74, "lower_mark_eV": -12.5, "upper_mark_eV": -7.5}, "Te 5p": {"electrons_per_atom": 4.5, "centre_eV": -3.32, "lower_mark_eV": -5.5, "upper_mark_eV": -1.3}}, "states_at_the_fermi_level_per_eV_per_atom": 0.045, "mean_states_per_eV_per_atom_in_ranges_from_the_fermi_level": {"−1.5 to 0 eV": 0.37, "−0.3 to 0 eV": 0.084, "0 to 0.3 eV": 0.087, "0 to 1.5 eV": 0.48}, "shares_at_the_fermi_level_percent": {"Zr 4d": 40, "Te 5p": 39, "Cu 3d": 17, "the rest": 4}, "states_at_the_fermi_level_per_eV_per_atom_of_its_element": {"Cu 3d": 0.023, "Zr 4d": 0.11, "Te 5s": 0.0, "Te 5p": 0.035}}, "ground_state": {"method": "r²SCAN+rVV10", "program": "our DFT code", "energy_above_hull_meV_per_atom": 23, "magnetic_order": "none"}, "notes_on_the_results": {"notes": ["Part of Zr 4d lies far down, among the s bands, which pull its lower mark down to −7.7 eV, so that isn't given as a value.", "Within 1.5 eV of the Fermi level the density of states, per eV and atom and averaged over about 0.1 eV, is highest (0.92) at −1.35 eV. Within 1.5 eV of the Fermi level it is lowest (0.035) at +0.05 eV.", "The remaining notes are on the crystal's structure and ground state.", "The crystal lies 23 meV per atom above another structure of this formula, one from the Materials Project in space group C2/m."]}, "run_times": {"this_property": ["Our DFT code, r²SCAN+rVV10 single point with density of states (12 atoms, 180 k-points, 1,071-point k-mesh for the density of states): 82 s on 16 vCPUs (AMD EPYC)."]}}